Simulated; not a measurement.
{"material": "amorphous Dy₀.₉Al₀.₁O₁.₅ on GaN", "family": "amorphous insulators on GaN and silicon carbide", "design": {"channel": "GaN", "host": "Dy", "guest": "Al", "share": 0.1, "nitrogen": 0}, "what": "one cell of amorphous Dy₀.₉Al₀.₁O₁.₅", "formula": "Al4Dy36O60", "method": "Quenched from the melt with the learned potential PET-MAD, which also gave the vibrations, and relaxed with its cell in r²SCAN (our DFT code). The gap with vibrations is from one snapshot, so its difference from the gap at rest is noisy. A gap is at Γ. It passes over one filled level for every 20 anions, and up to as many empty ones that are spread over fewer than ten atoms. The optical permittivity is from r²SCAN in VASP.", "check_against_measurements": {"summary": "Barriers for holes were compared with 18 photoemission values from three groups, mostly of simple oxides on GaN. A change of insulator within one group's values was 0.63 eV off, against 1.03 eV for predicting no change, but among the metal oxides alone it was hardly better than predicting no change. Barriers for electrons failed the same check (1.6 eV off, no better than no change), and oxynitrides, the interface's own dipole and the other properties are unchecked.", "properties": {"barrier for holes": {"bar": "missed, with an error in a change of 0.63 eV, where 0.5 was allowed and predicting no change gives 1.03", "least_change_taken_as_resolved": "0.65 eV"}}, "failed": {"barrier for electrons": "an error in a change of 1.63 eV, against a bar of 0.50 and 1.60 for predicting no change"}}, "known_limit": "Against 12 measured cases on GaN and SiC, ten of this method's conduction edges were within about 0.8 eV, as often high as low. MgO's was about 3 eV too low, and that of an oxide of Al and Ti 1.5 eV too high. So a change in the barrier for electrons between insulators was no better than predicting none. Where our DFT code holds a lanthanide's 4f shell in the core, it uses pslibrary's PAW files with an added f projector. That projector was set by agreement with VASP, so a repeat in VASP isn't wholly independent.", "caveats": ["The learned potential treated Dy as Y. DFT has Dy with its 4f shell in the core, so the edges leave out any 4f levels.", "By our own rule, a cell is partly crystallised if its cations' strongest Bragg peak is over half a perfect crystal's. Glassy ones have 0.15 to 0.4 of it, and some lie between.", "The hybrid's gaps of these glasses can miss those of real films by about 2 eV either way. Silica's is 9.9 eV against a measured 8.9 (Afanas'ev and Stesmans, 2000), and MgO's barriers on GaN are 2.3 eV for holes and 0.1 for electrons, against a measured 1.2 and 2.8 (Supardan and colleagues, 2019)."], "quench_ps": 13.8, "partly_crystallised": false, "density_g_cm3": 7.554, "optical_permittivity_zz": 3.617, "gap_ev": {"r2scan": 3.857, "hse06": 4.852, "dielectric_dependent_pbe0": 5.822, "dielectric_dependent_pbe0_with_vibrations": 5.575}, "cations": {"Al": {"anions_around": 4.0, "median_bond_angstrom": 1.764}, "Dy": {"anions_around": 6.139, "median_bond_angstrom": 2.282}}, "largest_force_left_ev_angstrom": 0.052, "structure_from_learned_potential": {"lattice_angstrom": [[11.537, 0.0, 0.0], [0.0, 11.537, 0.0], [0.0, 0.0, 11.537]], "sites_fractional": [["Al", 0.1114, 0.7173, 0.6984], ["O", 0.7902, 0.5119, 0.1904], ["O", 0.1395, 0.064, 0.2073], ["Dy", 0.4845, 0.3048, 0.7565], ["Dy", 0.9754, 0.9569, 0.1832], ["Dy", 0.7138, 0.3743, 0.9598], ["Dy", 0.5132, 0.083, 0.9567], ["Dy", 0.2577, 0.9521, 0.1049], ["O", 0.2291, 0.8557, 0.4818], ["O", 0.0458, 0.3182, 0.2796], ["O", 0.3386, 0.9803, 0.9332], ["Dy", 0.9811, 0.9132, 0.8872], ["O", 0.6976, 0.356, 0.7572], ["Dy", 0.4957, 0.0565, 0.5913], ["O", 0.5697, 0.747, 0.1143], ["Dy", 0.5135, 0.6118, 0.9956], ["Dy", 0.4711, 0.1009, 0.2774], ["O", 0.6166, 0.0353, 0.1384], ["Dy", 0.7414, 0.1407, 0.7659], ["Dy", 0.2537, 0.1154, 0.8103], ["O", 0.5462, 0.699, 0.8207], ["O", 0.1214, 0.6129, 0.5786], ["Dy", 0.6226, 0.5451, 0.7429], ["O", 0.904, 0.5426, 0.7167], ["Dy", 0.1956, 0.0142, 0.3882], ["Dy", 0.1631, 0.6859, 0.0251], ["O", 0.9406, 0.6038, 0.3942], ["O", 0.5232, 0.4311, 0.914], ["Dy", 0.3797, 0.294, 0.4956], ["Dy", 0.0793, 0.4726, 0.4385], ["Al", 0.9641, 0.1977, 0.9539], ["O", 0.3552, 0.9617, 0.6855], ["Dy", 0.1578, 0.7275, 0.3455], ["O", 0.8951, 0.303, 0.0508], ["Dy", 0.1747, 0.2354, 0.1349], ["Dy", 0.4411, 0.7673, 0.2562], ["O", 0.6417, 0.6029, 0.3766], ["Dy", 0.9315, 0.2194, 0.4001], ["O", 0.3941, 0.2267, 0.906], ["O", 0.4588, 0.4764, 0.6497], ["Dy", 0.4012, 0.8231, 0.8354], ["O", 0.9114, 0.2351, 0.8157], ["O", 0.9783, 0.3513, 0.5272], ["O", 0.0102, 0.5696, 0.0267], ["O", 0.8216, 0.8015, 0.9194], ["Dy", 0.8939, 0.6739, 0.5646], ["Dy", 0.7947, 0.6742, 0.2924], ["O", 0.7212, 0.5569, 0.9167], ["O", 0.8555, 0.0841, 0.2759], ["O", 0.0921, 0.0146, 0.7666], ["O", 0.3441, 0.6485, 0.3775], ["O", 0.7993, 0.1837, 0.5732], ["Dy", 0.607, 0.7486, 0.5037], ["O", 0.3337, 0.2209, 0.6704], ["O", 0.3411, 0.6949, 0.9596], ["Dy", 0.4349, 0.3361, 0.065], ["Dy", 0.8963, 0.6253, 0.8898], ["O", 0.811, 0.8482, 0.2026], ["O", 0.4351, 0.7517, 0.576], ["O", 0.6167, 0.0952, 0.414], ["O", 0.2648, 0.4384, 0.4595], ["O", 0.4504, 0.3311, 0.3166], ["O", 0.0659, 0.723, 0.8462], ["O", 0.8379, 0.9775, 0.7527], ["O", 0.7412, 0.3033, 0.3698], ["O", 0.2642, 0.3954, 0.1144], ["Dy", 0.3298, 0.5906, 0.5694], ["O", 0.2524, 0.7626, 0.1788], ["Dy", 0.6271, 0.4345, 0.2777], ["Al", 0.6776, 0.2198, 0.4803], ["O", 0.2598, 0.7468, 0.7065], ["Dy", 0.8808, 0.3606, 0.6807], ["O", 0.7185, 0.6812, 0.6513], ["Dy", 0.6899, 0.8688, 0.0561], ["O", 0.3637, 0.157, 0.1279], ["O", 0.5807, 0.915, 0.901], ["O", 0.5747, 0.8565, 0.3515], ["Dy", 0.32, 0.4858, 0.2726], ["O", 0.6222, 0.9185, 0.609], ["O", 0.6894, 0.1777, 0.9459], ["Dy", 0.7323, 0.9523, 0.3585], ["O", 0.0012, 0.8088, 0.6403], ["O", 0.5553, 0.2544, 0.5644], ["O", 0.7959, 0.7992, 0.4515], ["O", 0.0864, 0.8693, 0.0426], ["Dy", 0.7578, 0.1673, 0.1303], ["O", 0.0506, 0.0938, 0.4798], ["O", 0.9087, 0.0612, 0.014], ["Al", 0.3167, 0.8437, 0.5998], ["O", 0.1171, 0.1909, 0.961], ["O", 0.4756, 0.5182, 0.1608], ["Dy", 0.9672, 0.4573, 0.1674], ["O", 0.3647, 0.9465, 0.2579], ["O", 0.6264, 0.312, 0.1235], ["O", 0.0562, 0.877, 0.3261], ["Dy", 0.6934, 0.8406, 0.7646], ["O", 0.1309, 0.5521, 0.2638], ["O", 0.3597, 0.1132, 0.4376], ["Dy", 0.9802, 0.9964, 0.6226], ["O", 0.554, 0.1199, 0.7622]]}, "structure_after_r2scan": {"lattice_angstrom": [[11.194, 0.284, 0.125], [0.284, 11.76, -0.107], [0.125, -0.107, 11.561]], "sites_fractional": [["Al", 0.1189, 0.7102, 0.7094], ["O", 0.8171, 0.5065, 0.2285], ["O", 0.1574, 0.0435, 0.1806], ["Dy", 0.4764, 0.3165, 0.7573], ["Dy", 0.9827, 0.9586, 0.1634], ["Dy", 0.722, 0.3707, 0.9497], ["Dy", 0.5074, 0.0906, 0.9652], ["Dy", 0.2681, 0.8978, 0.0951], ["O", 0.1765, 0.8813, 0.5133], ["O", 0.0653, 0.2866, 0.2613], ["O", 0.3356, 0.9899, 0.9384], ["Dy", 0.9844, 0.9051, 0.8731], ["O", 0.6871, 0.3567, 0.7545], ["Dy", 0.4839, 0.0688, 0.5977], ["O", 0.5727, 0.7469, 0.1154], ["Dy", 0.5149, 0.6187, 0.9949], ["Dy", 0.4822, 0.0488, 0.2811], ["O", 0.6314, 0.0319, 0.1393], ["Dy", 0.7401, 0.1391, 0.7655], ["Dy", 0.2518, 0.1196, 0.8101], ["O", 0.5501, 0.7064, 0.8239], ["O", 0.1224, 0.6092, 0.5943], ["Dy", 0.6326, 0.5512, 0.7422], ["O", 0.8724, 0.5355, 0.7162], ["Dy", 0.1924, 0.0079, 0.3709], ["Dy", 0.162, 0.6652, 0.0231], ["O", 0.9564, 0.6354, 0.4123], ["O", 0.5174, 0.4375, 0.9181], ["Dy", 0.3716, 0.2862, 0.4814], ["Dy", 0.0761, 0.482, 0.4524], ["Al", 0.9646, 0.1935, 0.9499], ["O", 0.3464, 0.9681, 0.6866], ["Dy", 0.1406, 0.7202, 0.3465], ["O", 0.8914, 0.2947, 0.0515], ["Dy", 0.204, 0.2128, 0.1189], ["Dy", 0.4575, 0.7364, 0.2727], ["O", 0.6254, 0.6318, 0.3635], ["Dy", 0.9361, 0.2218, 0.3861], ["O", 0.3837, 0.2374, 0.9143], ["O", 0.4662, 0.4942, 0.6604], ["Dy", 0.4059, 0.8385, 0.8319], ["O", 0.9, 0.2439, 0.8207], ["O", 0.964, 0.3595, 0.5113], ["O", 0.0061, 0.5562, 0.0264], ["O", 0.8251, 0.7979, 0.9156], ["Dy", 0.8921, 0.6824, 0.5815], ["Dy", 0.8046, 0.6785, 0.2983], ["O", 0.7164, 0.5567, 0.9281], ["O", 0.863, 0.0855, 0.2655], ["O", 0.0948, 0.0147, 0.7627], ["O", 0.3233, 0.643, 0.383], ["O", 0.7932, 0.1928, 0.5771], ["Dy", 0.6049, 0.7766, 0.5058], ["O", 0.3308, 0.2228, 0.6669], ["O", 0.3399, 0.7311, 0.967], ["Dy", 0.4447, 0.3438, 0.0681], ["Dy", 0.8947, 0.619, 0.8925], ["O", 0.8244, 0.8413, 0.1996], ["O", 0.4155, 0.7713, 0.5372], ["O", 0.6212, 0.0905, 0.4194], ["O", 0.2635, 0.4415, 0.469], ["O", 0.4549, 0.3572, 0.3226], ["O", 0.0749, 0.694, 0.8517], ["O", 0.8402, 0.9768, 0.7443], ["O", 0.735, 0.296, 0.3644], ["O", 0.2605, 0.3908, 0.1158], ["Dy", 0.3342, 0.5962, 0.5677], ["O", 0.245, 0.7246, 0.1823], ["Dy", 0.63, 0.4433, 0.2825], ["Al", 0.6732, 0.219, 0.4785], ["O", 0.2663, 0.752, 0.7066], ["Dy", 0.8709, 0.3518, 0.6728], ["O", 0.7071, 0.6923, 0.6445], ["Dy", 0.6924, 0.8655, 0.0594], ["O", 0.4038, 0.1596, 0.1367], ["O", 0.5821, 0.9211, 0.9059], ["O", 0.5821, 0.8743, 0.3399], ["Dy", 0.3125, 0.4862, 0.2732], ["O", 0.6038, 0.923, 0.6255], ["O", 0.6806, 0.1836, 0.9502], ["Dy", 0.7527, 0.9552, 0.3523], ["O", 0.9947, 0.803, 0.6763], ["O", 0.5446, 0.2597, 0.5614], ["O", 0.801, 0.8115, 0.4603], ["O", 0.0886, 0.8482, 0.0321], ["Dy", 0.753, 0.177, 0.1331], ["O", 0.045, 0.0941, 0.47], ["O", 0.9162, 0.0566, 0.9981], ["Al", 0.2983, 0.8564, 0.6], ["O", 0.1204, 0.1946, 0.9513], ["O", 0.4702, 0.5375, 0.1669], ["Dy", 0.9866, 0.4363, 0.1627], ["O", 0.357, 0.913, 0.2612], ["O", 0.6395, 0.3378, 0.1234], ["O", 0.061, 0.8803, 0.31], ["Dy", 0.697, 0.8463, 0.7677], ["O", 0.1137, 0.5372, 0.2729], ["O", 0.3559, 0.1056, 0.4273], ["Dy", 0.0036, 0.9808, 0.6095], ["O", 0.5472, 0.1298, 0.7648]]}, "run_times": ["r²SCAN and HSE06 on the channel's crystal in our DFT code (4 atoms): 11 s on 16 vCPUs (Intel Xeon).", "melt, quench and vibrations of the glass with PET-MAD, 6 runs (100 atoms): 1,409 to 1,731 s each on 4 vCPUs (AMD EPYC).", "r²SCAN relaxation of the glass in our DFT code, 6 runs (100 atoms): 188 to 590 s each on 16 vCPUs (Intel Xeon).", "levels of the glass in our DFT code, once with HSE06 and twice with dielectric-dependent PBE0, 6 runs (100 atoms): 332 to 655 s each on 16 vCPUs (Intel Xeon).", "melt and quench of the insulator on the channel with PET-MAD, 10 runs (282 atoms): 509 to 1,681 s each on 16 vCPUs (AMD EPYC, Intel Xeon).", "r²SCAN relaxation of the stack in our DFT code, 10 runs (372 atoms): 455 to 1,634 s each on 16 vCPUs (Intel Xeon)."]}